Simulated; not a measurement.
{"formula": "VRh", "space_group": "Cmmm", "property": "magnetic ordering temperature, exchange couplings and magnons", "method": {"name": "r²SCAN linear response, with a classical Monte Carlo", "program": "The DFT code and UppASD 6.0.2"}, "notes": ["The spins are turned slightly, with all the electrons free to relax, and the energy is mapped on E = −Σ J e·e over pairs of unit vectors, so a positive J favours parallel spins.", "The model leaves out anisotropy, which can hold a collinear order against a small gain.", "The Curie–Weiss temperature is much rougher than an ordering temperature, and can have the wrong sign where couplings compete.", "A coupling's neighbours are the number of such pairs that an atom of its first site has, on average."], "caution": "Some of these results are doubtful; see the notes after them.", "values": {"neel_temperature_K": null, "mean_field_temperature_K": null, "curie_weiss_temperature_K": -388, "model_keeps_the_order": false, "magnon_bandwidth_meV": null, "mean_spins_with_what_they_induce_μB": {"V": 0.47}, "chief_couplings": [{"pair": "V–V", "distance_Å": 2.36, "neighbours": 1, "spins": "opposed", "J_meV": -32.6}, {"pair": "V–V", "distance_Å": 2.79, "neighbours": 2, "spins": "parallel", "J_meV": -2.3}, {"pair": "V–V", "distance_Å": 3.39, "neighbours": 2, "spins": "opposed", "J_meV": -2.1}, {"pair": "V–V", "distance_Å": 3.39, "neighbours": 1, "spins": "opposed", "J_meV": -0.4}, {"pair": "V–V", "distance_Å": 3.66, "neighbours": 2, "spins": "opposed", "J_meV": -5.9}, {"pair": "V–V", "distance_Å": 4.39, "neighbours": 4, "spins": "opposed", "J_meV": -1.3}, {"pair": "V–V", "distance_Å": 4.39, "neighbours": 2, "spins": "opposed", "J_meV": -0.5}, {"pair": "V–V", "distance_Å": 4.41, "neighbours": 4, "spins": "parallel", "J_meV": -2.7}, {"pair": "V–V", "distance_Å": 5.59, "neighbours": 2, "spins": "parallel", "J_meV": -3.1}]}, "structure": {"cell": {"a": 5.744, "b": 6.7, "c": 2.793}, "sites": [["V", "4g", 0.2054, 0, 0], ["Rh", "4j", 0, 0.2836, 0.5]], "relaxed_in": "r²SCAN", "starting_structure": "a calculated one from the Materials Project"}, "ground_state": {"method": "r²SCAN", "program": "dft", "energy_above_hull_meV_per_atom": 0, "magnetic_order": "antiferromagnetic", "kind_of_order_is_decided_in_this_method": false}, "notes_on_the_results": {"notes": ["The state that began with all its spins parallel has lost its moments, and lies 3.9 meV per spin above this order in r²SCAN, which is far less than parallel spins do in the model. So its spins don't follow the model, and none of these values can be relied on.", "In this calculation it is a metal.", "All of one atom's couplings add up to: V +37.7 meV. In such a sum each counts as positive where it favours this order. The model fades them out between 12 and 24 Å, and each sum is of the faded ones, though the chief couplings are given whole. In the model, parallel spins lie 69 meV per spin above this order, with the structure held.", "Cooled in UppASD, the model ends in a spiral or canted state, 2.3 meV per spin below this order. That gain is 10.7% of the cooled state's energy. In that state the V–V pairs at 4.41 Å that are parallel in this order have a mean cosine of 0.00, and the V–V pairs at 5.59 Å that are parallel in this order have a mean cosine of −0.65.", "In a classical Monte Carlo (UppASD) the cooled state orders at 36 K, against 162 K in mean field. Since that state isn't the collinear order that was calculated, neither of its temperatures is given as a value. Couplings from small turns may not hold so far from the calculated order, so they suggest only that turning some spins would lower it. Moments this small change their size as they turn, which the model leaves out, so the temperatures may be wrong by a factor of two or more.", "The response is on a k-mesh of 1,728 points, with a smearing of 0.1 eV.", "A metal's distant couplings converge slowly. In our test on 142 metals of up to 16 atoms, by the force theorem, a k-mesh 1.5 times as fine, with the couplings faded out by 36 Å, changed the mean-field temperature by a median 1%. It changed those stiffnesses and magnon speeds that we would give as values by a median 3%, and one in ten by over 14%, and it reversed the order's stability against small turns in 9 of the metals.", "The remaining notes are on the crystal's structure and ground state.", "The magnetic order is undecided, since the lowest states are too close to rank with confidence. DFT often gives a metal weak moments that the real one lacks, so this one's may not be real."]}, "run_times": {"this_property": ["r²SCAN single point (4 atoms, 252 k-points, spin-polarised, light settings): 12 s on 4 vCPUs (AMD EPYC).", "r²SCAN single point with exchange couplings (4 atoms, 1,728 k-points, spin-polarised): 12 min on 8 vCPUs (Intel Xeon).", "UppASD, classical Heisenberg Monte Carlo temperature scan with the model's ground state (2 spins and 2,158 couplings per cell, supercells of some thousands of spins): 9.1 min on 4 vCPUs (Intel Xeon).", "Together these used 2.2 vCPU-hours."]}}